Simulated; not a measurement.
{"formula": "SrBi2O6", "space_group": "P-31m", "property": "relaxed structure and ground state", "method": {"name": "rVV10", "program": "VASP 6.6.1", "in_general": "The crystal is relaxed with density functional theory in VASP, a plane-wave PAW code, using rVV10, a nonlocal van der Waals functional, with spin. DFT starts from a learned potential's guess (PET-MAD or PET-OMat) where that lies near the starting structure, and from the starting structure too where the guess goes far. A few collinear magnetic orders are tried wherever a moment survives, and the relaxation keeps the starting symmetry unless such an order lowers it. All this is at 0 K, for perfectly ordered crystals, without zero-point energy, spin–orbit coupling or a Hubbard U. VASP gives the energies, forces and stresses, and our own optimiser moves the atoms and the cell, with the stress corrected for the finite cutoff."}, "structure": {"cell": {"a": 5.69, "c": 5.31}, "sites": [["Sr", "1a", 0, 0, 0], ["Bi", "2d", "1/3", "2/3", 0.5], ["O", "6k", 0.3695, 0, 0.2753]], "relaxed_in": "rVV10", "starting_structure": "a measured one from the Crystallography Open Database", "before_relaxation": {"space_group": "P-31m", "cell": {"a": 5.541, "c": 5.34}, "sites": [["Sr", "1a", 0, 0, 0], ["Bi", "2d", "1/3", "2/3", 0.5], ["O", "6k", 0.3722, 0, 0.2764]]}}, "values": {"volume_Å3_per_atom": 16.54, "density_g_per_cm3": 6.71, "formation_energy_eV_per_atom": -1.495, "band_gap_eV": 0.88, "least_direct_gap_eV": 1.13, "magnetic_order": "none"}, "measured": ["Measured at an unlisted temperature: a = 5.541 Å and c = 5.340 Å (Kumada et al., Journal of Asian Ceramic Societies 2, 150, 2014; COD 1544910). The relaxed volume is 4.9% larger. In the measured cell, the relaxed fractional coordinates put every atom within 0.02 Å of its measured place."], "notes_on_the_results": {"notes": ["Relaxed SrBi₂O₆: space group P-31m, 9 atoms in the primitive cell, 16.54 Å³ per atom, 6.71 g/cm³", "Neighbours: Sr has 6 O at 2.56 Å [SrO₆ octahedron]. Bi has 6 O at 2.16 Å [BiO₆ octahedron, angles 81 to 95°]. O has 2 Bi at 2.16 Å (99° apart) and 1 Sr at 2.56 Å. The shortest Bi–Bi distance is 3.29 Å.", "Formation energy: −1.495 eV per atom, from fcc Sr (space group Fm-3m), rhombohedral Bi (space group R-3m) and O₂ molecules.", "Magnetism: no moments survive from a start with parallel spins.", "Band gap (rVV10): 0.88 eV, indirect, from a point near k = (0.34, 0.33, 0.26) to Γ. The least direct gap is 1.13 eV, at Γ. Here k is in the reciprocal axes of the conventional cell."]}, "run_times": {"this_calculation": ["VASP, rVV10 single point, 2 runs (9 atoms): 41 s (4×4×4 k-mesh, spin-polarised, light settings) and 45 s (150 k-points) on 16 vCPUs (Intel Xeon).", "The learned potential PET-OMat, finite-difference Hessian to precondition DFT's relaxation, 2 runs (9 atoms): 9 to 12 s each on 4 vCPUs (AMD EPYC).", "VASP, rVV10 relaxation, 2 runs (9 atoms): 85 s (80 k-points, 3 steps) and 1.9 min (4×4×4 k-mesh, 4 steps) on 16 vCPUs.", "VASP, rVV10 single point with band energies (9 atoms, 150 k-points, bands at 144 k-points): 1.8 min on 16 vCPUs (AMD EPYC).", "Together these used 1.8 vCPU-hours."]}}